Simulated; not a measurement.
{"fragment": "SiFN(CH3)2", "formula": "SiC2H6NF", "face": "δ-Ni₂Si(100)", "about": "Part of a network of reactions for the thermal atomic layer deposition of Ni2Si on itself. The slab was cut from the crystal at rev-vdW-DF2's lattice (a = 5.016, b = 3.715, c = 7.040 Å), and is 6.9 Å thick, with its lowest 44% of atoms held and Ni outermost. In rev-vdW-DF2 it had the lowest surface energy, by only 1 to 3%, of 57 endings of 9 low-index faces that aren't polar, each in its smallest cell, at chemical potentials midway between those of the film's equilibria with its two neighbouring solids. In rev-vdW-DF2's tests of this slab with Cl, CO and an adatom, a finer k-mesh than the energies' moved an energy of adsorption by up to 0.007 eV (0.5%), a wider cell (where the site was the same) by 0.009 eV (0.7%), and more held layers by 0.07 eV (5.0%), where the percentages are of those energies' mean size. The film is taken to be this form of the crystal, though it may grow in another, or be amorphous.", "method": "Plane-wave PAW DFT. rev-vdW-DF2 made the structures and vibrations, from starts that learned potentials proposed, and r²SCAN+rVV10, optB88-vdW and RPBE are single points on those structures. optB88-vdW is close kin to rev-vdW-DF2, so their agreement shows little, and RPBE has no dispersion, so it binds large fragments too weakly. A star marks what is adsorbed. Each fragment is alone in its cell on a clean face, where a film that grows is crowded and rough. Energies are electronic, with no zero-point energy unless they say so. The slab is Ni48Si24, with its lowest 32 atoms held, in a cell of 1.05 nm² by 25 Å, with a dipole correction. Its k-mesh is 2×2 shifted for structures and 3×3 for energies, which are extrapolated from a Gaussian smearing of 0.2 eV. Each energy had a search for lower electronic states. rev-vdW-DF2's also tested for a magnet, and the other methods have spin only where it found one. Free molecules and solids were relaxed in rev-vdW-DF2 too, in cells and meshes of their own, and each method has one cutoff for them and the slab. Atoms count as bonded within 1.22 times the sum of their covalent radii plus 0.1 Å, and hollows of different stacking aren't told apart. Wavenumbers are with the slab held still, so by the reduced mass the stretch of a bond to one of its atoms is too low, by up to about half where that atom is much the lighter.", "search": "The learned potential PET-MAD relaxed 112 starts, which were made by docking it at random sites. It then tried 96 changes to the lowest. Another learned potential relaxed 144 more starts. DFT relaxed 3 of the proposed structures.", "known_errors": ["Against 9 binding energies of H, O and small molecules on Ru, Rh and Ir, derived from measurements, the mean absolute error was 0.33 eV (29% of the mean size) in rev-vdW-DF2, 0.49 (43%) in r²SCAN+rVV10, 0.33 (29%) in optB88-vdW and 0.29 (25%) in RPBE. In rev-vdW-DF2, all of them were too strong. RPBE's error is mostly that of NH₃ and two alkanes, which it binds too weakly or not at all. In rev-vdW-DF2, 7 differences between them of over 0.2 eV (0.61 on average) were 25% off, and 100% had the right sign. So rev-vdW-DF2 missed our pass mark (0.2 eV and 25%, with differences under 50% off and 85% right in sign). Trends between faces are barely tested. No measured case had a halogen, a precursor or a large ligand, or was on Mo or a compound.", "A random 75 early fragments were searched again, about three times as hard and from another seed. In rev-vdW-DF2 that found a state over 0.1 eV lower (3% of a mean formation energy) in 6 of them, by at most 0.8 eV. The larger ones among them had had about 50 to 65 starts on PET-MAD, where later ones have 112."], "first_starts_that_became_something_else_on_PET-MAD": {"SiN(CH3)2* + F*": 1}, "formation_energy_eV": {"reaction": "2 CH4(g) + NH3(g) + SiH4(g) + HF(g) → SiFN(CH3)2* + 5 H2(g)", "rev-vdW-DF2": -1.49, "r²SCAN+rVV10": -1.56, "optB88-vdW": -1.48, "RPBE": 0.13, "range": "1.69 eV, 145% of their mean size (0.08 eV without RPBE)", "signs": "differ, but only by RPBE's"}, "in_rev-vdW-DF2": {"bonded": "N to 1 Ni; Si to 3 Ni", "bonds_to_the_slab_Å": {"N5–Ni(s)": [2.04], "Si10–Ni(s)": [2.18, 2.39, 2.6]}, "own_bonds_Å": {"C1–N5": 1.48, "N5–C6": 1.48, "N5–Si10": 1.8, "Si10–F11": 1.63}, "bader_charge_e": 0.23, "bader_charges_e": {"C1": 0.31, "N5": -1.35, "C6": 0.31, "Si10": 1.7, "F11": -0.87}, "work_function_eV": {"clean": 4.95, "with_it": 4.36}, "d_band_centre_of_the_bonded_atoms_when_clean_eV": -1.52, "largest_move_of_a_slab_atom_Å": 0.27, "wavenumbers_cm-1": "66 82 113 147 181 187 198 232 251 280 321 403 421 599 791 917 1018 1079 1118 1133 1225 1390 1415 1422 1434 1439 1451 2909 2918 2979 2982 3027 3049", "poses_and_their_eV_above_it_on_the_structures_mesh": [["N to 1 Ni; Si to 3 Ni", 0.0], ["N to 1 Ni; Si to 2 Ni and 1 Si", 0.09]], "structure_Å": "C1 0.00 0.00 2.54; H2 1.07 -0.25 2.48; H3 -0.19 0.90 1.94; H4 -0.27 0.20 3.59; N5 -0.80 -1.13 2.03; C6 -0.65 -2.31 2.92; H7 0.41 -2.60 2.95; H8 -1.24 -3.15 2.54; H9 -0.99 -2.06 3.94; Si10 -2.40 -0.82 1.25; F11 -3.34 -1.90 2.03; Ni(s) -0.47 -1.62 0.08; Ni(s) -2.50 -1.13 -1.33; Ni(s) -3.11 0.84 0.03"}, "run_times": ["a search for a fragment's poses with the learned potential PET-MAD (83 atoms): 964 s on 16 vCPUs (Intel Xeon).", "relaxations with a learned potential, and not DFT (83 atoms): 39 s on one shared H100.", "rev-vdW-DF2 relaxation of a slab, 4 runs (72 to 83 atoms): 23 to 218 s each on 16 vCPUs (AMD EPYC).", "rev-vdW-DF2 single point on a slab, with a search for lower electronic states, 4 runs (72 to 83 atoms): 17 to 800 s each on 16 vCPUs (AMD EPYC, Intel Xeon).", "r²SCAN+rVV10 single point on a slab, with a search for lower electronic states, 2 runs (72 to 83 atoms): 100 to 142 s each on 16 vCPUs (AMD EPYC).", "optB88-vdW single point on a slab, with a search for lower electronic states, 2 runs (72 to 83 atoms): 37 to 47 s each on 16 vCPUs (AMD EPYC).", "RPBE single point on a slab, with a search for lower electronic states, 2 runs (72 to 83 atoms): 30 to 49 s each on 16 vCPUs (AMD EPYC, Intel Xeon).", "rev-vdW-DF2 force constants of an adsorbate by finite differences in the DFT code, 2 runs (83 atoms): 375 to 482 s each on 16 vCPUs (AMD EPYC)."]}